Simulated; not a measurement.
{"property": "binding energies and charge levels of a defect pair", "host": "β-Ga₂O₃", "formula": "Ga2O3", "space_group": "C2/m", "defect": "N on a site of O next to Ti on a site of Ga", "symbol": "N_O–Ti_Ga", "method": "The defects' values and the gaps are calculated by DFT, and not measured. The main ones are the hybrid HSE06's, with PBE0's and r²SCAN's beside them where those were obtained. The program is the DFT code, a plane-wave PAW code, at 420 eV, with one mean-value k-point in each supercell. In every functional the cell is held at r²SCAN's lattice, and the host's sites and the distances between them are r²SCAN's. At each charge r²SCAN relaxed many starts in the small cell (sites, bonds made or broken, spins and random moves), and the best of those in the main cell. HSE06 then relaxed the best few at the charges that might be stable, with further starts where a carrier might settle on one atom. PBE0, whose gap is wider, relaxed HSE06's lowest states again. Charged cells have Kumagai and Oba's correction (Phys. Rev. B 89, 195205), by our own code, with the static permittivity. Band edges are the perfect crystal's in the same functional, a hybrid's from a coarse mesh plus r²SCAN's change to a fine one, and they aren't shifted to the measured gap. As a check of the size, r²SCAN's lowest structures were relaxed again in the large cell. There is no spin–orbit coupling, dispersion term or vibrational energy. Each run's spin is collinear and fixed. Open shells with no net spin were tried only on dangling bonds in a covalent crystal, or where some moments had turned over by themselves. Holes on separate anions were mostly tried only with parallel spins, so their net spin is undecided.", "known_error": "Against 60 measured levels of pairs, most of them in Si and none a deep one in an oxide, this method's HSE06 missed by 0.09 eV on average and by at most 0.42, so close levels or spins may be in the wrong order, and 14 of the 60 came out metastable or at or beyond a band's edge. Against 18 measured binding energies HSE06 missed by 0.21 eV on average and by at most 0.74, nearly always binding too strongly. Other functionals' values weren't checked against measurements. Levels in wide-gap oxides and nitrides are probably less sure, since they move with the share of exact exchange. The large cell moved about 95% of r²SCAN's levels and bindings by 0.09 eV or less, though it tends to move a layered host's further. Searching 61 defects again, with three times the random moves, found a lower state in HSE06 for 5 of them, by 0.2 to 0.5 eV, and at 7 of 183 stable charges.", "definitions": "The two parts are nearest neighbours of their kinds of site, and an interstitial lies beside its partner or on an atom beside it. A binding energy is the separate parts' energy less the pair's, so it's positive where they attract. At a fixed charge the parts share it in the cheapest way that their counted states allow, which may leave a hole (h⁺) or an electron (e⁻) to the crystal. At a given Fermi level each has its own stable charge, and electrons come and go at that level. A neutral defect is the lowest of its neutral state and its charged ones with their carriers given to the crystal, at the band's edge or self-trapped. Each charge has the lowest sites, shape and spin that were found for it, so a level may join states on unlike sites. Levels are thermodynamic. Stable charges, structures and unlabelled values are HSE06's. A level at or just beyond an edge is of a localised state, and may lie inside the real gap, above all where HSE06's is too narrow. Another functional's values are for the same charges, from its own valence band, and may lie outside its own gap. They're left out where no such state was obtained in it, or its lowest isn't counted. A state isn't counted if a carrier has over 30% of its weight spread on the far half of the atoms, so shallow, hydrogen-like levels are missing, and such a donor or acceptor shows as charged across the gap. Nor is one in which the host breaks down at an extreme charge, by joining its anions with more holes than the parts bring or by further atoms leaving their sites, though most that have a milder charge's shape do count, as do most pairs with v_O at +2. Such states weren't searched in full. A state's energy is its cell's less the perfect cell's, with its electrons exchanged at the valence band's top and no reservoir for its atoms. Its nearest atoms are in Å from its middle. An atom's moment is the spin in its share of the cell, which can be a neighbour's dangling bond's. A small v is a vacancy.", "notes_with_values_in_HSE06_unless_they_name_another_method": ["Some of these results are doubtful; see the notes after them."], "band_gap_eV": {"HSE06": 4.18, "PBE0": 4.9, "r2SCAN": 3.03}, "binding_energies": {"at_fixed_charge": [{"reaction": "N_O(+4) + Ti_Ga(+1) → N_O–Ti_Ga(+5)", "doubt": "Undecided, since in HSE06 it would move by +0.7 eV with the rearranged states that aren't counted.", "binding_eV": {"HSE06": -1.96, "PBE0": -1.97, "r2SCAN": -1.99}}, {"reaction": "N_O(+3) + Ti_Ga(+1) → N_O–Ti_Ga(+4)", "binding_eV": {"HSE06": -1.4, "PBE0": -1.4, "r2SCAN": -1.53}}, {"reaction": "N_O(+1) + Ti_Ga(+1) → N_O–Ti_Ga(+2)", "binding_eV": {"HSE06": -0.4, "PBE0": -0.4, "r2SCAN": -0.39, "r2SCAN_in_the_large_cell": -0.41}}, {"reaction": "N_O(0) + Ti_Ga(+1) → N_O–Ti_Ga(+1)", "binding_eV": {"HSE06": -0.17, "PBE0": -0.17, "r2SCAN": -0.17, "r2SCAN_in_the_large_cell": -0.17}}, {"reaction": "N_O(-1) + Ti_Ga(+1) → N_O–Ti_Ga(0)", "binding_eV": {"HSE06": 0.55, "PBE0": 0.56, "r2SCAN": 0.58, "r2SCAN_in_the_large_cell": 0.59}}], "by_fermi_level_in_HSE06": [{"fermi_level": "the host's own trapped hole's", "reaction": "N_O(+4) + Ti_Ga(+1) → N_O–Ti_Ga(+5)", "doubt": "Undecided, since in HSE06 it would move by +0.4 eV with the rearranged states that aren't counted.", "binding_eV": {"HSE06": -1.96}}, {"fermi_level": "mid-gap", "reaction": "N_O(0) + Ti_Ga(+1) + e⁻ → N_O–Ti_Ga(0)", "binding_eV": {"HSE06": 0.17}}, {"fermi_level": "the conduction band's bottom", "reaction": "N_O(-1) + Ti_Ga(0) → N_O–Ti_Ga(0) + e⁻", "binding_eV": {"HSE06": -0.11}}], "between_neutral_defects_in_HSE06": {"binding_eV": {"HSE06": 1.6}, "with_their_carriers_in_the_crystal": []}, "further_apart_in_r2SCAN": {"charge": 0, "about": "Some pairings beyond nearest neighbours, on the nearest pair's kinds of site, each relaxed once at its spin, with no search. A negative energy means that it's bound more strongly.", "pairings": [{"sites_apart_Å": 3.41, "energy_above_the_nearest_pair_eV": {"r2SCAN": 0.59}}, {"sites_apart_Å": 3.48, "energy_above_the_nearest_pair_eV": {"r2SCAN": 0.72}}, {"sites_apart_Å": 3.61, "energy_above_the_nearest_pair_eV": {"r2SCAN": 0.59}}, {"sites_apart_Å": 4.5, "energy_above_the_nearest_pair_eV": {"r2SCAN": 0.71}}]}}, "stable_charges_in_HSE06": [5, 4, 2, 1, 0], "charge_transition_levels": [{"transition": "(+5/+4)", "above_valence_band_eV": {"HSE06": 0.5, "PBE0": 0.89, "r2SCAN": -0.38}, "below_conduction_band_in_HSE06_eV": 3.68}, {"transition": "(+4/+2)", "above_valence_band_eV": {"HSE06": 0.55, "PBE0": 0.93, "r2SCAN": -0.45}, "below_conduction_band_in_HSE06_eV": 3.64}, {"transition": "(+2/+1)", "above_valence_band_eV": {"HSE06": 1.38, "PBE0": 1.76, "r2SCAN": 0.32, "r2SCAN_in_the_large_cell": 0.33}, "below_conduction_band_in_HSE06_eV": 2.8}, {"transition": "(+1/0)", "above_valence_band_eV": {"HSE06": 1.75, "PBE0": 2.14, "r2SCAN": 0.97, "r2SCAN_in_the_large_cell": 0.97}, "below_conduction_band_in_HSE06_eV": 2.43}], "levels_of_metastable_charges_between": [{"transition": "(+4/+3)", "above_valence_band_eV": {"HSE06": 1.27}, "below_conduction_band_in_HSE06_eV": 2.91}], "levels_at_or_just_beyond_an_edge_in_HSE06": [{"transition": "(0/-1)", "above_valence_band_eV": {"HSE06": 4.2, "PBE0": 4.59, "r2SCAN": 3.64}, "below_conduction_band_in_HSE06_eV": -0.02, "below_conduction_band_in_PBE0_eV": 0.32}], "parts_alone": {"N_O": {"stable_charges_in_HSE06": [4, 2, 1, 0, -1], "charge_transition_levels": [{"transition": "(+4/+2)", "above_valence_band_eV": {"HSE06": 0.97, "PBE0": 1.35, "r2SCAN": 0.0, "r2SCAN_in_the_large_cell": 0.0}, "below_conduction_band_in_HSE06_eV": 3.21}, {"transition": "(+2/+1)", "above_valence_band_eV": {"HSE06": 1.22, "PBE0": 1.61, "r2SCAN": 0.31, "r2SCAN_in_the_large_cell": 0.31}, "below_conduction_band_in_HSE06_eV": 2.96}, {"transition": "(+1/0)", "above_valence_band_eV": {"HSE06": 1.61, "PBE0": 1.99, "r2SCAN": 0.55, "r2SCAN_in_the_large_cell": 0.57}, "below_conduction_band_in_HSE06_eV": 2.58}, {"transition": "(0/-1)", "above_valence_band_eV": {"HSE06": 2.48, "PBE0": 2.87, "r2SCAN": 1.72, "r2SCAN_in_the_large_cell": 1.73}, "below_conduction_band_in_HSE06_eV": 1.71}], "levels_of_metastable_charges_between": [{"transition": "(+4/+3)", "above_valence_band_eV": {"HSE06": 1.07, "PBE0": 1.46, "r2SCAN": 0.09, "r2SCAN_in_the_large_cell": 0.08}, "below_conduction_band_in_HSE06_eV": 3.11}, {"transition": "(+3/+2)", "above_valence_band_eV": {"HSE06": 0.87, "PBE0": 1.25, "r2SCAN": -0.08, "r2SCAN_in_the_large_cell": -0.08}, "below_conduction_band_in_HSE06_eV": 3.31}]}, "Ti_Ga": {"stable_charges_in_HSE06": [1, 0], "charge_transition_levels": [{"transition": "(+1/0)", "above_valence_band_eV": {"HSE06": 3.52, "PBE0": 3.9, "r2SCAN": 2.99, "r2SCAN_in_the_large_cell": 2.99}, "below_conduction_band_in_HSE06_eV": 0.66}]}}, "states": [{"method": "HSE06", "charge": 5, "stable_for_fermi_levels_eV": [0.0, 0.5], "net_spin_μB": 1, "structure": "One N lies between the sites, with 2 O at 1.32 to 1.33 Å, 1 Ga at 2.01 Å and 1 Ti at 2.70 Å. One Ti lies 0.30 Å from a 6-fold site of Ga, with 5 O at 1.76 to 2.15 Å and 1 N at 2.70 Å. A 4-fold site of O is empty, 1.82 Å from the N and 2.34 Å from the Ti. Those two atoms are 2.70 Å apart. Of the host's other atoms, these have drawn together: Ga–Ga from 3.30 to 2.76 Å, Ga–O from 3.40 to 2.20 Å, Ga–Ga from 3.30 to 2.76 Å, Ga–Ga from 3.62 to 2.77 Å and Ga–O from 3.30 to 2.05 Å. Its largest moments, in μB, are 0.58 on N, 0.16 on O and 0.15 on O.", "energy_eV": {"HSE06": 1460.611}, "of_which_Kumagai_Oba_correction_eV": 3.526, "nearest_atoms": ["N -1.17 0.55 -0.28", "Ti 0.56 -1.12 0.95", "O -1.42 1.68 0.37", "O -1.44 -0.59 0.35", "O 0.12 -2.48 1.98", "O 2.39 -1.00 1.07", "O 0.35 0.55 1.83", "O 0.52 -2.23 -0.67", "Ga -1.63 0.57 -2.24", "Ga 0.55 2.27 0.95", "O -3.37 0.57 -1.69", "Ga 2.78 0.56 -2.51"], "next_state_found": {"method": "HSE06", "higher_by_eV": {"HSE06": 0.78}, "net_spin_μB": 1, "structure": "One N lies between the sites, with 2 O at 1.29 to 1.41 Å and 1 Ga at 2.22 Å. One Ti lies between the sites, with 6 O at 1.71 to 2.52 Å and 1 Ga at 2.49 Å. A 3-fold site of O is empty, 1.18 Å from the N and 3.12 Å from the Ti. A 4-fold site of Ga is empty, 1.77 Å from the N and 1.30 Å from the Ti. The two empty sites are 1.84 Å apart. Those two atoms are 2.98 Å apart. Of the host's other atoms, these have drawn apart: Ga–O from 2.01 to 2.89 Å, O–Ga from 2.08 to 2.84 Å and O–Ga from 1.94 to 2.62 Å. Its largest moments, in μB, are 0.59 on N and 0.23 on O."}}, {"method": "HSE06", "charge": 4, "stable_for_fermi_levels_eV": [0.5, 0.55], "net_spin_μB": 0, "structure": "One N lies between the sites, with 2 O at 1.41 to 1.43 Å, 1 Ga at 1.92 Å and 1 Ti at 2.22 Å. One Ti lies on a 6-fold site of Ga, with 5 O at 1.82 to 2.07 Å and 1 N at 2.22 Å. A 4-fold site of O is empty, 1.55 Å from the N and 2.23 Å from the Ti. Those two atoms are 2.22 Å apart. Of the host's other atoms, these have drawn together: Ga–Ga from 3.62 to 2.77 Å and Ga–O from 3.30 to 2.05 Å.", "energy_eV": {"HSE06": 1461.115}, "of_which_Kumagai_Oba_correction_eV": 2.291, "nearest_atoms": ["N -0.93 0.38 -0.23", "Ti 0.40 -0.97 0.91", "O -1.54 -0.77 0.33", "O -1.33 1.62 0.37", "O 0.04 -2.43 1.94", "O 0.26 0.56 1.96", "O 2.28 -0.94 1.04", "Ga -1.57 0.56 -2.03", "O 0.46 -2.28 -0.69", "Ga 0.42 2.27 0.97", "Ga 2.70 0.58 -2.51"], "next_state_found": {"method": "HSE06", "higher_by_eV": {"HSE06": 0.51}, "net_spin_μB": 0, "structure": "One N lies between the sites, with 2 O at 1.44 to 1.45 Å and 2 Ga at 1.95 to 2.12 Å. One Ti lies 0.30 Å from a 6-fold site of Ga, with 5 O at 1.76 to 2.07 Å. A 4-fold site of O is empty, 1.56 Å from the N and 2.38 Å from the Ti. Those two atoms are 3.46 Å apart."}}, {"method": "HSE06", "charge": 3, "stable_for_fermi_levels_eV": null, "net_spin_μB": 1, "structure": "One N lies between the sites, with 1 O at 1.35 Å, 1 Ti at 1.98 Å and 1 Ga at 2.03 Å. One Ti lies 0.33 Å from a 6-fold site of Ga, with 5 O at 1.84 to 2.11 Å and 1 N at 1.98 Å. A 4-fold site of O is empty, 1.29 Å from the N and 2.20 Å from the Ti. Those two atoms are 1.98 Å apart. Its largest moments, in μB, are 0.72 on N and 0.16 on O.", "energy_eV": {"HSE06": 1462.385}, "of_which_Kumagai_Oba_correction_eV": 1.424}, {"method": "HSE06", "charge": 2, "stable_for_fermi_levels_eV": [0.55, 1.38], "net_spin_μB": 0, "structure": "One N lies 0.63 Å from a 3-fold site of O, with 1 O at 1.50 Å, 2 Ga at 1.98 Å and 1 Ti at 2.11 Å. One Ti lies on a 6-fold site of Ga, with 5 O at 1.85 to 2.11 Å and 1 N at 2.11 Å. Those two atoms are 2.11 Å apart.", "energy_eV": {"HSE06": 1462.207}, "of_which_Kumagai_Oba_correction_eV": 0.66, "nearest_atoms": ["N -1.04 0.00 0.16", "Ti 1.04 0.00 -0.16", "O -1.37 0.00 1.62", "O 1.16 1.45 -1.30", "O 1.16 -1.45 -1.30", "O 2.84 0.00 0.50", "Ga -1.98 1.53 -0.67", "Ga -1.98 -1.53 -0.67", "O 0.85 -1.53 1.27", "O 0.84 1.53 1.28"], "next_state_found": {"method": "HSE06", "higher_by_eV": {"HSE06": 0.63}, "net_spin_μB": 0, "structure": "One N lies 0.64 Å from a 3-fold site of O, with 1 O at 1.49 Å, 2 Ga at 1.98 to 2.09 Å and 1 Ti at 1.99 Å. One Ti lies on a 4-fold site of Ga, with 3 O at 1.79 to 1.82 Å and 1 N at 1.99 Å. Those two atoms are 1.99 Å apart."}}, {"method": "HSE06", "charge": 1, "stable_for_fermi_levels_eV": [1.38, 1.75], "net_spin_μB": 1, "structure": "One N lies on a 3-fold site of O, with 2 Ga at 1.89 Å and 1 Ti at 2.01 Å. One Ti lies on a 6-fold site of Ga, with 5 O at 1.86 to 2.12 Å and 1 N at 2.01 Å. Those two atoms are 2.01 Å apart. Its largest moments, in μB, are 0.85 on N.", "energy_eV": {"HSE06": 1463.589}, "of_which_Kumagai_Oba_correction_eV": 0.184, "nearest_atoms": ["N -1.00 0.00 -0.10", "Ti 1.00 0.00 0.10", "O 1.23 -1.48 -1.01", "O 1.23 1.48 -1.00", "Ga -2.03 1.55 -0.44", "Ga -2.03 -1.55 -0.44", "O 2.83 0.00 0.83", "O 0.76 -1.50 1.57", "O 0.76 1.50 1.57", "O -1.57 0.00 2.48"], "next_state_found": {"method": "HSE06", "higher_by_eV": {"HSE06": 1.92}, "net_spin_μB": 1, "structure": "One N lies 0.63 Å from a 3-fold site of O, with 1 O at 1.51 Å, 2 Ga at 1.96 Å and 1 Ti at 2.13 Å. One Ti lies on a 6-fold site of Ga, with 5 O at 1.98 to 2.14 Å and 1 N at 2.13 Å. Those two atoms are 2.13 Å apart. Its largest moments, in μB, are 0.89 on Ti."}}, {"method": "HSE06", "charge": 0, "stable_for_fermi_levels_eV": [1.75, 4.18], "net_spin_μB": 0, "structure": "One N lies on a 3-fold site of O, with 1 Ti at 1.78 Å and 2 Ga at 1.85 Å. One Ti lies on a 6-fold site of Ga, with 1 N at 1.78 Å and 5 O at 1.94 to 2.18 Å. Those two atoms are 1.78 Å apart.", "energy_eV": {"HSE06": 1465.339}, "of_which_Kumagai_Oba_correction_eV": 0, "nearest_atoms": ["N -0.88 0.00 -0.14", "Ti 0.88 0.00 0.14", "Ga -1.90 -1.52 -0.42", "Ga -1.91 1.52 -0.42", "O 1.36 -1.52 -0.98", "O 1.36 1.52 -0.98", "O 0.84 1.52 1.60", "O 0.84 -1.52 1.60", "O 2.92 0.00 0.90"]}, {"method": "HSE06", "charge": -1, "stable_for_fermi_levels_eV": null, "net_spin_μB": 1, "structure": "One Ti lies on a 6-fold site of Ga, with 1 N at 1.99 Å and 5 O at 2.02 to 2.16 Å. One N lies on a 4-fold site of O, with 3 Ga at 1.85 to 1.97 Å and 1 Ti at 1.99 Å. Those two atoms are 1.99 Å apart. Its largest moments, in μB, are 0.90 on Ti.", "energy_eV": {"HSE06": 1469.54}, "of_which_Kumagai_Oba_correction_eV": 0.122}], "search": {"charges_tried": [-2, -1, 0, 1, 2, 3, 4, 5, 6, 7, 8], "r2SCAN_relaxations_in_the_small_cell": 612, "r2SCAN_relaxations_in_the_main_cell": 72, "HSE06_relaxations": 36}, "host_crystal": {"lattice": "relaxed in r²SCAN", "primitive_cell_Å": ["0.0000 3.0389 0.0000", "-1.3883 0.0000 5.6397", "6.1273 -1.5195 0.0024"], "atoms_Å": ["Ga 0.7000 0.0000 1.6630", "Ga 4.0390 1.5195 3.9792", "Ga 3.9246 0.0000 1.0480", "Ga 0.8144 1.5195 4.5941", "O 1.1667 0.0000 3.4363", "O 3.5723 1.5195 2.2059", "O 2.0360 0.0000 0.3591", "O 2.7030 1.5195 5.2830", "O 5.0319 0.0000 4.2674", "O -0.2929 1.5195 1.3748"], "static_permittivity_in_r2SCAN_xx_yy_zz": [10.2, 10.4, 12.2], "supercells": {"small": {"atoms": 80, "nearest_image_Å": 9.5}, "main": {"atoms": 170, "nearest_image_Å": 12.6, "matrix": [[-2, -2, -1], [-4, 1, 0], [1, -1, -2]], "k_point": [0.23, -0.188, -0.083]}, "large": {"atoms": 340, "nearest_image_Å": 16.3}}}, "notes_on_the_results": {"notes_with_values_in_HSE06_unless_they_name_another_method": ["N_O–Ti_Ga(+5) has a charge correction of 3.5 eV, so its energy is less sure.", "N_O–Ti_Ga(+5) fits a point charge poorly, so its correction may be off by 0.2 eV, by a rough estimate.", "N_O–Ti_Ga(+4) fits a point charge poorly, so its correction may be off by 0.2 eV, by a rough estimate.", "N_O–Ti_Ga(+5) has a state in which atoms of the host have joined or left their sites, which isn't counted, whether the host or a guest holds the further holes. It would lie under the less positive charges for a Fermi level below 0.76 eV. The state that is given lies 0.70 eV above it.", "N_O–Ti_Ga(+6) has a state in which atoms of the host have joined or left their sites, which isn't counted, whether the host or a guest holds the further holes. It would lie under the less positive charges for a Fermi level below 0.79 eV.", "N_O(+3) has another spin within 0.1 eV, so its spin is undecided.", "N_O(+5) has a state in which atoms of the host have joined or left their sites, which isn't counted, whether the host or a guest holds the further holes. It would lie under the less positive charges for a Fermi level below 1.03 eV.", "In HSE06 the host traps a hole by itself, 0.24 eV from the band's edge, so a further one that a defect holds no more than 0.05 eV deeper isn't counted."]}, "run_times": ["search of many r²SCAN relaxations, four at a time, in the small cell, 14 runs (80 atoms): 835 to 2,398 s each on 16 vCPUs (AMD EPYC).", "r²SCAN relaxation, in the main cell, 78 runs: 52 to 628 s each on 8 vCPUs (AMD EPYC, Intel Xeon).", "HSE06 band edges, in the primitive cell (10 atoms): 16 s on 32 vCPUs (AMD EPYC).", "r²SCAN band edges, in the primitive cell, 2 runs (10 atoms): 4 to 44 s each on 32 vCPUs (AMD EPYC).", "HSE06 relaxation, in the main cell, 37 runs: 7 to 22 s each on one H100.", "r²SCAN relaxation, in the large cell: 58 s on 32 vCPUs (AMD EPYC).", "r²SCAN relaxation, in the large cell, 6 runs: 6 to 13 s each on one H100.", "PBE0 relaxation, in the main cell, 7 runs: 6 to 11 s each on one H100.", "PBE0 band edges, in the primitive cell (10 atoms): 13 s on 32 vCPUs (AMD EPYC)."]}